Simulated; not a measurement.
{"property": "capture of carriers at a defect's level", "host": "monoclinic HfO₂", "formula": "HfO2", "space_group": "P2_1/c", "defect": "N on a site of O next to N on a site of O", "symbol": "N_O–N_O", "level": "(-1/-2)", "lies_on": "site 1 of O's 2 kinds (4 Hf at a mean 2.20 Å in the crystal) and site 1 of O's 2 kinds (4 Hf at a mean 2.20 Å in the crystal)", "series": ["Capture at the levels of N_O–N_O in monoclinic HfO₂", "Capture at the (-1/-2) level of N_O in monoclinic HfO₂, alone and with a neighbouring defect"], "method": "Every value is calculated by DFT, and not measured, in our plane-wave PAW DFT code. Each is under its method's name: the screened hybrid HSE06; DD-r²SCAN, which is r²SCAN with a share of 1/ε∞ = 0.22 of unscreened exact exchange; the middle-range hybrid HISS; or plain r²SCAN, whose gap is too narrow. The cell has 144 sites, on r²SCAN's lattice, with one mean-value k-point and smooth cutoffs centred on 510 eV (HSE06 and HISS) and 540 eV (DD-r²SCAN and r²SCAN). Each charge's start came from a search of many sites, shapes and spins in r²SCAN and HSE06, on an earlier build. HSE06 relaxed those starts. To find two states that a downhill path joins, one charge's structure is then given the other charge and relaxed. Each method relaxed both states at those spins, and followed each along the line through the minima, with closed shells kept unpolarised. Lower electronic states were searched for at both minima's structures, and not at the other points. The points take a looser SCF tolerance than the default, which moved a test's energy by under 0.2 meV. Where the carrier leaves its orbital on the defect, the difference of the two curves is extended as a straight line. Levels have Kumagai and Oba's correction (Phys. Rev. B 89, 195205), and count from that method's own band edges. The ions beyond the cell are added, as a second vibration that a point charge displaces, to the relaxation energies, Huang–Rhys factors, light, barriers and cross-sections. Cross-sections follow Alkauskas, Yan and Van de Walle (Phys. Rev. B 90, 075202), on each method's anharmonic curves. All take HSE06's electron–phonon coupling with the bands within 26 meV of the edge, uncorrected for the cell's charge, and a point charge's Sommerfeld factor at HSE06's harmonic mean mass. That analysis is by our own code. There is no spin–orbit coupling, dispersion term, vibrational entropy or narrowing of the gap by vibrations.", "lab_check": {"result": "This kind missed most of the marks that were set before it was compared with measurements. Only its levels passed. The figures are HSE06's, mostly for Si, Ge and GaN, and no gate oxide or silicon nitride was checked.", "levels": "Passed in HSE06 and DD-r²SCAN, and missed in the other two. 55 of 57 were found, and missed by 0.13 eV on average (10% of the gap), and by up to 0.67. DD-r²SCAN's missed by 0.13, HISS's by 0.18 and r²SCAN's by 0.28. Differences within a host missed by 0.14 eV, which is 90% of their mean size, though those over 0.2 eV had the right sign in 93% of pairs. The only three in oxides (Ga₂O₃ and ZnO) were all about 0.4 eV too shallow (34 to 71% of their depth). HSE06's gaps of GaN and AlN are 8% too narrow, and the other hybrids' 5 to 16% too wide. Oxides' gaps may be further off.", "relaxation_energies": "Missed. 20 were too large by 0.17 eV on average (53% of the measured mean), as an offset and not a factor, and the other hybrids' were larger still. In GaN about 0.07 eV of that comes from how the measured ones are defined. Changes within a host were good to 28%, and those over 0.1 eV had the right sign in 96% of pairs. Ten phonon energies were 37% too low, largely as they leave out the ions beyond the cell.", "light": "Missed. All 16 energies were too low, by 0.45 eV on average (17%; DD-r²SCAN's missed by 12% and HISS's by 11%) and by up to 1.3 in ZnO, though changes over 0.2 eV within a host all had the right sign. Ten widths in GaN were within 11% on average, but their order was unreliable.", "cross_sections": "Missed badly. 30 of 44 got a value. The 16 that release under three times their relaxation energy were off by a median factor of 10, and by up to 10⁵. The other 14 were off by a median factor of about 6,000, and by up to 10¹⁰ or more, nearly all too low, as were all 7 at attractive centres.", "barriers": "Missed. The cross-sections' own had a value for only 11, which missed by 0.02 eV on average, or as much as their size. Of the 16 classical barriers on the curves, 8 were under 0.1 eV, and the rest were 0.12 to 2.3 eV. So a high barrier or a small cross-section here doesn't show that the real capture is slow."}, "known_error": "A random sample, of 69 levels of 25 defects, was repeated in HSE06 in a cell about twice as large, at one k-point. In gaps over 2 eV the levels moved by 0.3% of the gap on average, the relaxation energies by 1.5% of their mean and the barriers by 5% of theirs. In narrower gaps those were 1.3%, 7% and 27%, the last mostly in a few cases. Cross-sections typically moved under twofold, but at worst by over 10⁵ (in Ge). By the later, fuller set of those repeats, about one in nine distances between the minima, and one in seven Huang–Rhys factors, moved by 10% or more. Searching 26 crossings in all coordinates changed their barriers by about 20% of their mean, and lowered 5 by over 0.1 eV. In a small cell, VASP's HSE06 repeated 172 sums of the two relaxation energies to 0.3% of their mean in the wider gaps, and to 0.5% in the narrower. In one more it ended in another electronic state, and was 55% higher. A barrier that rests on an extended curve is rough. Searching 61 defects again, with three times the random moves, found a lower state at 7 of their 183 stable charges (4%).", "definitions": "Q is the mass-weighted distance along the straight line from the higher charge's minimum (x = 0) to the lower's (x = 1). A charge's relaxation energy is its energy at the other's structure above its own minimum. Its phonon energy is from the cell's curvature along Q about that minimum, and its Huang–Rhys factor counts the phonons in its relaxation. A barrier on the curves is the least classical energy at which the two states meet, with the carrier at its band's edge. Tunnelling or a crossing off the line can make a real activation energy far lower, and a repulsive centre's field adds to it. Marcus's is (released − λ)²/4λ, for the mean relaxation energy λ, where the two are within twofold. A capture is inverted if it releases more than the final charge's relaxation energy. Light's energies are vertical ones, between the level and that band's edge. They're given where they lie in the gap and both charges keep the carrier on the defect, and don't show that it glows. A width is at half height, for a Gaussian. It takes one vibration along the line for all those in the cell, and so is narrower than they would give wherever soft and stiff ones both take part. A cross-section is for direct capture by many phonons alone, into one final structure, and is the coefficient over √(3kT/m), with the density-of-states mass. It leaves out capture through excited or hydrogen-like states, other vibrations, Auger capture and light, so a real one can be far larger. The carrier is taken to be in its band, though many oxides trap holes by themselves. A host's atom between the sites, with an empty site beside it, has sometimes just swung aside by about 1 Å, with its bonds whole. A small v is a vacancy.", "notes_with_values_in_HSE06_unless_they_name_another_method": ["In this host HSE06 traps a hole with no defect, about 0.11 eV from its band's edge. So a defect binds one only by as much as its level is deeper than that.", "Some of these results are doubtful; see the notes after them."], "band_gap_eV": {"HSE06": 5.72, "DD-r²SCAN": 6.58, "HISS": 6.58, "r²SCAN": 4.59}, "level_above_valence_band_eV": {"HSE06": 2.01, "DD-r²SCAN": 2.47, "HISS": 2.54, "r²SCAN": 1.35}, "distance_between_the_minima_u½Å": {"HSE06": 2.86, "DD-r²SCAN": 2.89, "HISS": 2.94, "r²SCAN": 2.67}, "longest_move_of_an_atom_Å": {"HSE06": 0.11, "DD-r²SCAN": 0.11, "HISS": 0.12, "r²SCAN": 0.11}, "part_of_each_relaxation_energy_from_ions_beyond_the_cell_eV": 0.28, "states": [{"charge": -1, "net_spin_μB": 1, "structure_in_HSE06": "One N lies on a 4-fold site of O, with 4 Hf at 2.11 to 2.25 Å, 1 N at 2.46 Å and 3 O at 2.60 to 2.71 Å. One N lies on a 4-fold site of O, with 4 Hf at 2.11 to 2.25 Å, 1 N at 2.46 Å and 3 O at 2.60 to 2.71 Å. Those two atoms are 2.46 Å apart.", "relaxation_energy_eV": {"HSE06": 1.0, "DD-r²SCAN": 1.05, "HISS": 1.12, "r²SCAN": 0.85}, "phonon_energy_meV": {"HSE06": 27, "DD-r²SCAN": 28, "HISS": 28, "r²SCAN": 27}, "Huang_Rhys_factor": {"HSE06": 30.0, "DD-r²SCAN": 31.0, "HISS": 33.0, "r²SCAN": 25.0}}, {"charge": -2, "net_spin_μB": 0, "structure_in_HSE06": "One N lies on a 4-fold site of O, with 4 Hf at 2.09 to 2.18 Å, 3 O at 2.57 to 2.70 Å and 1 N at 2.66 Å. One N lies on a 4-fold site of O, with 4 Hf at 2.09 to 2.18 Å, 3 O at 2.57 to 2.70 Å and 1 N at 2.66 Å. Those two atoms are 2.66 Å apart.", "relaxation_energy_eV": {"HSE06": 1.16, "DD-r²SCAN": 1.2, "HISS": 1.27, "r²SCAN": 1.03}, "phonon_energy_meV": {"HSE06": 31, "DD-r²SCAN": 31, "HISS": 32, "r²SCAN": 30}, "Huang_Rhys_factor": {"HSE06": 32.0, "DD-r²SCAN": 33.0, "HISS": 35.0, "r²SCAN": 28.0}}], "electron_capture": {"reaction": "N_O–N_O(-1) + e⁻ → N_O–N_O(-2)", "centre": "repulsive", "energy_released_eV": {"HSE06": 3.71, "DD-r²SCAN": 4.11, "HISS": 4.04, "r²SCAN": 3.23}, "Marcus's_barrier_eV": {"HSE06": 1.6, "DD-r²SCAN": 1.99, "HISS": 1.69, "r²SCAN": 1.39}, "emitted_light_eV": {"HSE06": 2.55, "DD-r²SCAN": 2.91, "HISS": 2.77, "r²SCAN": 2.2}, "its_width_at_0_K_eV": {"HSE06": 0.53, "DD-r²SCAN": 0.54, "HISS": 0.55, "r²SCAN": 0.51}, "absorbed_light_that_frees_the_carrier_eV": {"HSE06": 4.71, "DD-r²SCAN": 5.16, "HISS": 5.15, "r²SCAN": 4.09}, "doubts_on_the_cross_section": "In HSE06 the capture releases over three times its relaxation energy, where one vibration gives far too little, and other routes usually take over. The coupling along the line is very weak, as it is where symmetry forbids it, so other vibrations, or a band just past the edge, may carry the capture.", "direct_multiphonon_cross_section_at_300_K_cm²": {"HSE06": "under 1e-24", "DD-r²SCAN": "under 1e-24", "HISS": "under 1e-24", "r²SCAN": "under 1e-24"}, "in_HSE06": {"coupling_eV_per_u½Å": 0.0, "coupling_taken_at": "N_O–N_O(-2)", "Sommerfeld_factor_at_300_K": 0.009}}, "hole_capture": {"reaction": "N_O–N_O(-2) + h⁺ → N_O–N_O(-1)", "centre": "attractive", "energy_released_eV": {"HSE06": 2.01, "DD-r²SCAN": 2.47, "HISS": 2.54, "r²SCAN": 1.35}, "barrier_rests_on_an_extended_curve_in": "HSE06, DD-r²SCAN, HISS and r²SCAN", "Marcus's_barrier_eV": {"HSE06": 0.2, "DD-r²SCAN": 0.4, "HISS": 0.38, "r²SCAN": 0.04}, "emitted_light_eV": {"HSE06": 1.01, "DD-r²SCAN": 1.42, "HISS": 1.42, "r²SCAN": 0.5}, "its_width_at_0_K_eV": {"HSE06": 0.47, "DD-r²SCAN": 0.48, "HISS": 0.5}, "absorbed_light_that_frees_the_carrier_eV": {"HSE06": 3.17, "DD-r²SCAN": 3.67, "HISS": 3.81, "r²SCAN": 2.39}, "doubts_on_the_cross_section": "The coupling along the line is very weak, as it is where symmetry forbids it, so other vibrations, or a band just past the edge, may carry the capture. With the coupling at N_O–N_O(-2) instead, HSE06 gives 5.6e-22 cm². An attractive centre often captures much faster through its hydrogen-like states.", "direct_multiphonon_cross_section_at_300_K_cm²": {"HSE06": 1.2e-19, "DD-r²SCAN": 3e-22, "HISS": 7.3e-22, "r²SCAN": 2.6e-17}, "its_range_among_the_hybrids_in_decades": 2.6, "in_HSE06": {"coupling_eV_per_u½Å": 0.0005, "coupling_taken_at": "N_O–N_O(-1)", "Sommerfeld_factor_at_300_K": 30.0, "coefficient_at_300_K_cm³_per_s": 7.7e-13, "cross_section_cm²": {"150 K": 7.6e-20, "450 K": 2.5e-19}, "its_activation_energy_near_300_K_eV": 0.04}}, "agreement_between_methods": {"the_level_lies": {"in the gap's lower half": "HSE06, DD-r²SCAN, HISS and r²SCAN"}, "the_lower_barrier_on_the_curves_is": {"the hole's": "HSE06, DD-r²SCAN, HISS and r²SCAN"}, "the_electron's_capture_is": {"inverted": "HSE06, DD-r²SCAN, HISS and r²SCAN"}, "the_hole's_capture_is": {"inverted": "HSE06, DD-r²SCAN, HISS and r²SCAN"}, "range_of_λ_among_the_hybrids_as_percent_of_its_mean": 10}, "atoms_in_HSE06": {"orbital_that_takes_the_carrier": "By Löwdin's projections at x = 0.5 and one k-point, which can make like atoms differ, it has 33% on N2 (mostly p) and 32% on N1 (mostly p), and 1% on the half of the atoms that is furthest from the defect.", "bonds_and_near_distances_that_change_most_Å_from_-1_to_-2": ["N1–N2 2.46 → 2.66", "Hf6–N2 2.234 → 2.118", "Hf5–N1 2.232 → 2.118", "Hf4–N2 2.170 → 2.094", "Hf3–N1 2.169 → 2.094", "Hf1–N1 2.250 → 2.184", "Hf2–N2 2.249 → 2.184"], "columns": "atom | place at x = 0, in Å from the defect's middle | move to x = 1, in Å | moments at x = 0 and 1, in μB | Bader charges likewise", "nearest_atoms": ["N1 | 0.27 -1.19 0.12 | -0.02 -0.11 -0.02 | 0.37 0.00 | -1.56 -1.78", "N2 | -0.27 1.19 -0.12 | 0.02 0.11 0.02 | 0.37 0.00 | -1.56 -1.78", "Hf1 | -0.90 -0.22 -1.54 | 0.06 0.01 0.09 | 0.03 0.00 | 2.69 2.67", "Hf2 | 0.90 0.22 1.54 | -0.06 -0.01 -0.09 | 0.03 0.00 | 2.69 2.67", "Hf3 | -1.32 -2.33 1.08 | 0.02 -0.02 -0.01 | 0.02 0.00 | 2.73 2.71", "Hf4 | 1.32 2.33 -1.08 | -0.02 0.02 0.01 | 0.02 0.00 | 2.73 2.71", "Hf5 | 1.31 -2.75 -1.09 | -0.03 0.01 0.04 | 0.03 0.00 | 2.74 2.73", "Hf6 | -1.31 2.75 1.09 | 0.03 -0.01 -0.04 | 0.03 0.00 | 2.74 2.73", "O1 | -2.11 -1.71 -0.81 | -0.02 0.02 0.02 | 0.00 0.00 | -1.36 -1.36", "O2 | 2.11 1.71 0.81 | 0.02 -0.02 -0.02 | 0.00 0.00 | -1.36 -1.36", "O3 | 0.20 1.33 -2.77 | 0.01 0.00 0.01 | 0.00 0.00 | -1.41 -1.41", "O4 | -0.20 -1.33 2.77 | -0.01 0.00 -0.01 | 0.00 0.00 | -1.41 -1.41", "O5 | 0.68 -1.34 -2.56 | 0.02 0.01 0.00 | 0.00 0.00 | -1.41 -1.41", "O6 | -0.68 1.34 2.56 | -0.02 -0.01 0.00 | 0.00 0.00 | -1.41 -1.41"]}, "curves_in_HSE06": {"columns": "x | Q in u½Å | the cell's energy in eV above its own minimum, of N_O–N_O(-1) | of N_O–N_O(-2). Brackets mark a point that the curve leaves out, as one charge's electrons are changing their state there or before it, and a dash one that wasn't obtained.", "points": ["-1.90 | -5.45 | 2.594 | 6.597", "-1.39 | -3.99 | 1.397 | 4.656", "-0.91 | -2.60 | 0.598 | 3.050", "-0.44 | -1.26 | 0.140 | 1.777", "0.00 | 0.00 | 0.000 | 0.879", "0.25 | 0.72 | 0.045 | 0.501", "0.50 | 1.43 | 0.181 | 0.226", "0.75 | 2.15 | 0.406 | 0.057", "1.00 | 2.86 | 0.713 | 0.000", "1.39 | 3.99 | 1.336 | 0.146", "1.79 | 5.13 | (2.148) | 0.608", "2.19 | 6.28 | – | 1.408", "2.61 | 7.46 | – | 2.609"]}, "host_crystal": {"primitive_cell_Å": ["5.1136 0.0000 -0.0068", "0.0000 5.1816 0.0000", "-0.8647 0.0000 5.2237"], "supercell_matrix": [[-1, 2, -1], [1, 2, 1], [2, -1, -1]], "nearest_image_Å": 12.4, "means_over_directions_in_r²SCAN": {"optical_permittivity": 4.55, "static_permittivity": 17.6, "mean_longitudinal_optical_phonon_meV": 83}, "masses_of_one_band_and_valley_in_HSE06": {"electron": {"density_of_states": 1.6, "harmonic_mean": 1.3}, "hole": {"density_of_states": 3.1, "harmonic_mean": 2.7}}}, "notes_on_the_results": {"notes_with_values_in_HSE06_unless_they_name_another_method": ["N_O–N_O(-1) is never the lowest charge (a negative U), by at least 0.66 eV: +1 and -2 are equal at 2.63 eV from the valence band's edge, though their lowest states and its own aren't all on one kind of site.", "This N_O–N_O(-2) lies 0.04 eV above the lowest that was found at that charge. The level between the two charges' lowest states is at 1.97 eV from the valence band's edge.", "In the search for starts this pair at -2 lay above its separated parts at every Fermi level, so there it isn't bound, and would last only while they can't move."]}, "run_times": ["HSE06 relaxation and search for lower electronic states in our DFT code, 3 runs (144 atoms): 31 to 42 s each on one H100.", "HSE06 in our DFT code: both charges' relaxations, the points of both curves, and the searches for lower electronic states (144 atoms): 229 s on one H100.", "HSE06 relaxation of the perfect supercell, and band edges in the primitive cell, in our DFT code (144 atoms): 19 s on one H200.", "HSE06 electron–phonon couplings with the band edges in our DFT code (144 atoms): 161 s on one H100.", "DD-r²SCAN in our DFT code: both charges' relaxations, the points of both curves, and the searches for lower electronic states (144 atoms): 343 s on one H100.", "DD-r²SCAN relaxation of the perfect supercell, and band edges in the primitive cell, in our DFT code (144 atoms): 17 s on one H200.", "HISS in our DFT code: both charges' relaxations, the points of both curves, and the searches for lower electronic states (144 atoms): 338 s on one H100.", "HISS relaxation of the perfect supercell, and band edges in the primitive cell, in our DFT code (144 atoms): 49 s on one H200.", "r²SCAN in our DFT code: both charges' relaxations, the points of both curves, and the searches for lower electronic states (144 atoms): 1,216 s on 32 vCPUs (AMD EPYC 9755).", "r²SCAN relaxation of the perfect supercell, and band edges in the primitive cell, in our DFT code (144 atoms): 20 s on 32 vCPUs (AMD EPYC)."]}